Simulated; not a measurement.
{"formula": "Li3PrPm2Se6", "space_group": "C2/m", "property": "band gap", "method": {"name": "HSE06, without phonons or spin–orbit coupling", "program": "our DFT code", "known_error": "In our tests on six semiconductors with 4f electrons in the core, HSE06's gap was narrower than the measured one, mostly an edge of absorption, by 0.35 eV on average and by up to 0.6."}, "notes": ["Real 4f levels can lie within the gap, and absorb light below it.", "Coordinates of k are in the reciprocal axes of the conventional cell.", "The remaining notes are on the crystal's structure and ground state.", "Pr and Pm are calculated as trivalent, with their 4f electrons held in the core, so those moments and levels are left out. Their PAW files are pslibrary's, regenerated with an added f projector that was set by agreement with VASP."], "structure": {"cell": {"a": 7.258, "b": 12.576, "c": 6.971, "beta": 110.29}, "sites": [["Li", "2a", 0, 0, 0], ["Li", "4g", 0, 0.3316, 0], ["Pr", "2d", 0, 0.5, 0.5], ["Pm", "4h", 0, 0.1666, 0.5], ["Se", "4i", 0.2488, 0, 0.7582], ["Se", "8j", 0.2458, 0.1686, 0.2427]], "relaxed_in": "r²SCAN", "starting_structure": "a calculated one from the Alexandria database"}, "values": {"band_gap_eV": 2.13, "gap_type": "indirect", "valence_top_at": "Γ", "conduction_bottom_at": "zone-boundary point k = (0, 1, 0)", "least_direct_gap_eV": 2.68, "least_direct_gap_at": "zone-boundary point k = (0.5, 0.5, −0.5)"}, "ground_state": {"method": "r²SCAN", "program": "our DFT code", "energy_above_hull_meV_per_atom": 5, "band_gap_eV": 1.75, "magnetic_order_without_4f_moments": "none"}, "run_times": {"this_property": ["Our DFT code, HSE06 single point with band energies (12 atoms, 36 k-points, bands at 3 k-points): 82 s on 16 vCPUs (AMD EPYC)."]}}